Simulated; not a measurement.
{"formula": "C17H16INO2", "space_group": "P2_1", "property": "orbital make-up of the electronic states", "method": {"name": "r²SCAN+rVV10, with Löwdin's projections of the states", "program": "our DFT code", "known_error": "In our tests on 61 crystals, our DFT code and VASP agreed within 0.05 eV on a centre and 1 point on a share nine times in ten, but another choice of orbitals often changes a share by 10 to 60% of itself, and typically moves a centre by 0.1 eV, or by 0.3 for an early metal's d and 0.7 for a metal's p."}, "notes": ["Our DFT code projects the states on free atoms' orbitals, made orthogonal by Löwdin's method, and our own script averages over energy, so counts and shares are approximate.", "A shell's centre is the mean energy of the middle 80% of its filled states, over all its element's atoms, and its marks are the means around their 10% and 90% points. Its count includes its share of the bonds, so a formally empty shell has one too.", "Energies are from the valence-band top, and states are counted down to −12 eV. A shell may have gaps between its marks, so its centre is a mean and needn't be a level. Weight in a distant band can pull a mark far out, and the centre too.", "The shares of the highest filled and the lowest empty state are means over any states that are degenerate with them. Those within 0.3 eV can differ, since a flatter band nearby can outweigh that state.", "The rest of the states lies in shells that aren't named, such as most elements' outer s, or in no orbital, as between the atoms.", "These states are calculated without spin–orbit coupling, which would split I 5p.", "The remaining notes are on the crystal's structure and ground state.", "In a crystal of molecules, the gap in r²SCAN+rVV10 was typically 35 to 45% narrower than by G₀W₀ in our tests."], "caution": "Some of these results are doubtful; see the notes after them.", "structure": {"cell": {"a": 8.594, "b": 5.096, "c": 17.852, "beta": 102.1}, "sites": [["C", "2a", 0.0078, 0, 0.3473], ["C", "2a", 0.0091, 0.3715, 0.1692], ["C", "2a", 0.0671, 0.6459, 0.8252], ["C", "2a", 0.1155, 0.4189, 0.1165], ["C", "2a", 0.1233, 0.2489, 0.0556], ["C", "2a", 0.1734, 0.5964, 0.7706], ["C", "2a", 0.1775, 0.0289, 0.5115], ["C", "2a", 0.1872, 0.8228, 0.4612], ["C", "2a", 0.2164, 0.6376, 0.1275], ["C", "2a", 0.2316, 0.2913, 0.0092], ["C", "2a", 0.2841, 0.0428, 0.5815], ["C", "2a", 0.3286, 0.4711, 0.8097], ["C", "2a", 0.3018, 0.6277, 0.4827], ["C", "2a", 0.325, 0.6797, 0.081], ["C", "2a", 0.3339, 0.5065, 0.022], ["C", "2a", 0.401, 0.852, 0.601], ["C", "2a", 0.4099, 0.6425, 0.5523], ["H", "2a", -0.0034, 0.5311, 0.2081], ["H", "2a", 0.0533, 0.4802, 0.8617], ["H", "2a", 0.0433, 0.0828, 0.0439], ["H", "2a", 0.0589, 0.6131, 0.3691], ["H", "2a", 0.0872, 0.1781, 0.4959], ["H", "2a", 0.1927, 0.7751, 0.74], ["H", "2a", 0.2106, 0.7748, 0.1734], ["H", "2a", 0.2355, 0.1552, 0.9629], ["H", "2a", 0.2753, 0.2026, 0.6203], ["H", "2a", 0.3063, 0.2956, 0.8411], ["H", "2a", 0.3063, 0.4641, 0.4445], ["H", "2a", 0.3996, 0.4159, 0.7682], ["H", "2a", 0.3969, 0.6115, 0.8498], ["H", "2a", 0.4015, 0.8502, 0.0908], ["H", "2a", 0.4185, 0.541, 0.9857], ["H", "2a", 0.5002, 0.4921, 0.5674], ["O", "2a", 0.0302, 0.2329, 0.3608], ["O", "2a", 0.0967, 0.4033, 0.7138], ["N", "2a", 0.0809, 0.7978, 0.3903], ["I", "2a", 0.4294, 0.3924, 0.296]], "relaxed_in": "r²SCAN+rVV10", "starting_structure": "a measured one from the Crystallography Open Database"}, "values": {"filled_shells": {"C 2p": {"electrons_per_atom": 2.8, "centre_eV": -4.97, "lower_mark_eV": -9.5, "upper_mark_eV": -1.3}, "H 1s": {"electrons_per_atom": 0.7, "centre_eV": -5.91, "lower_mark_eV": -10.1, "upper_mark_eV": -3.3}, "O 2p": {"electrons_per_atom": 4.5, "centre_eV": -4.18, "lower_mark_eV": -8.5, "upper_mark_eV": -1.6}, "N 2p": {"electrons_per_atom": 3.7, "centre_eV": -5.84, "lower_mark_eV": -10.2, "upper_mark_eV": -0.8}, "I 5p": {"electrons_per_atom": 5.0, "centre_eV": -1.66, "lower_mark_eV": -4.3, "upper_mark_eV": -0.5}}, "shares_within_0.3_eV_of_the_valence_band_top_percent": {"C 2p": 51, "I 5p": 25, "N 2p": 17, "O 2p": 6, "the rest": 1}, "shares_within_0.3_eV_of_the_conduction_band_bottom_percent": {"C 2p": 91, "O 2p": 1, "H 1s": 1, "the rest": 6}, "shares_of_the_highest_filled_state_percent": {"C 2p": 52, "I 5p": 21, "N 2p": 19, "O 2p": 7, "the rest": 1}, "shares_of_the_lowest_empty_state_percent": {"C 2p": 91, "O 2p": 1, "H 1s": 1, "the rest": 6}}, "ground_state": {"method": "r²SCAN+rVV10", "program": "our DFT code", "energy_above_hull_meV_per_atom": 209, "magnetic_order": "none"}, "notes_on_the_results": {"notes": ["What a shell has below the lowest energy that is counted, as in the 2s bands of N, O and F, is left out, so its count can be short. That limit may run through a band here, so the marks and centres of H 1s and N 2p may depend on it.", "The remaining notes are on the crystal's structure and ground state.", "Its volume ends 6% smaller than in the measured structure from which it began. The calculation leaves out thermal and zero-point expansion."]}, "run_times": {"this_property": ["Our DFT code, r²SCAN+rVV10 single point with density of states (74 atoms, 45 k-points, 308-point k-mesh for the density of states): 6.4 min on 16 vCPUs (Intel Xeon)."]}}